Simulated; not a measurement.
{"formula": "Ti2MoAu", "space_group": "P4/mmm", "property": "optical response and colour of a metal", "method": {"name": "r²SCAN", "program": "dft", "known_error": "In our tests on 21 metals, its reflectance near 633 nm missed the measured one by 4 percentage points in the median, but by 19 to 28 in copper, TiN and AuAl₂, and in an earlier test by 38 in VN."}, "notes": ["The spectrum is that of independent particles, without local fields or spin–orbit coupling. The free electrons' damping isn't calculated, but taken as 0.1 eV. The transitions between bands are smeared by 0.1 eV, and their lifetimes, which would smooth peaks and dips, are left out.", "A reflectance is a flat surface's at normal incidence, and the colour is that of its mirror reflection in daylight. They and ε are means over polarisations. The film is free-standing and has that mean ε, and the sunlight is AM1.5G. The sphere is far smaller than the wavelength, and a value for a range is a mean over photon energy.", "r²SCAN puts the filled d bands of Au too high, so any transitions from them begin too low, in a true metal by some tenths of an eV.", "The lowest plasmon is taken as the first energy at which ε₁ rises through zero with an ε₂ under 2, or under 5 if that zero is sharp. The strongest peak of energy loss can lie far higher. Over 8 eV ε₁ often grazes zero, so the plasmon can be many eV wide, and another zero could have counted. Its energy hasn't been tested against measurement."], "structure": {"cell": {"a": 3.228, "c": 6.231}, "sites": [["Ti", "2g", 0, 0, 0.2314], ["Mo", "1c", 0.5, 0.5, 0], ["Au", "1d", 0.5, 0.5, 0.5]], "relaxed_in": "r²SCAN", "starting_structure": "a calculated one from the Open Quantum Materials Database"}, "values": {"unscreened_plasma_energy_of_free_electrons_eV": 4.41, "least_unscreened_plasma_energy_over_polarisations_eV": 4.16, "polarisation_of_plasmon_and_onset": "none, as they are those of the mean ε", "lowest_plasmon_eV": 12.76, "interband_onset_eV": null, "reflectance_percent": {"450 nm": 55, "550 nm": 60, "633 nm": 57, "650 nm": 56}, "permittivity_at_633_nm": {"ε1": 9.7, "ε2": 32}, "interband_ε2": {"0.5 eV": 61, "0.75 eV": 33, "1 eV": 30, "1.25 eV": 26, "1.5 eV": 23, "2 eV": 32, "3 eV": 20, "5 eV": 10}, "colour_CIELAB": {"L*": 81, "a*": -2, "b*": 4, "C*": 4}, "sunlight_absorbed_by_an_opaque_piece_percent": 41, "daylight_through_a_10_nm_film_percent": 14, "width_of_hyperbolic_range_eV": 0.0, "absorption_of_a_small_sphere_in_water_um2_per_um3": {"400 to 700 nm": 10, "700 to 1350 nm": 4.8}, "mean_interband_ε2_from_800_to_2500_nm": 31}, "ground_state": {"method": "r²SCAN", "program": "dft", "energy_above_hull_meV_per_atom": 0, "magnetic_order": "none"}, "notes_on_the_results": {"notes": ["The free electrons' plasma energy is 4.41 eV (4.5 across c and 4.2 along c). The mean ε₁ first rises through zero at 1.15 eV, but with an ε₂ of 28 that is too damped to count as a plasmon. The lowest zero that is sharp, or has little loss, is the plasmon at 12.76 eV.", "Up to 8 eV, the mean ε₂ of the transitions between bands has a local peak of 31 at 2.1 eV. It is already over 1 at 0.3 eV, the lowest energy that is looked at, so no onset is given. A clear window, in which it stays under 1 just above the plasmon, is looked for only where the plasmon lies under 5 eV.", "At 633 nm, depending on the polarisation, it reflects 56% across c and 61% along c, a contrast of 5 points.", "Between 0.5 and 5 eV, a small sphere of it in water absorbs with its most prominent peak at 1.40 eV, where its cross-section for each volume is 6.1 μm² per μm³ and ε is 2.4 + 15i for the polarisation that absorbs most. By 5 eV that cross-section has risen further, to 51. The sphere's plasmon needs ε₁ near −3.5 and a small ε₂.", "From 2.36 eV to 3.54 eV, ε₁ is negative for one polarisation and positive for another, and that is the widest of several such stretches. But to count as hyperbolic it has to be larger in size than ε₂ in both, and no such range is 0.05 eV wide. Within that stretch it comes nearest at 3.12 eV, where ε is −3.5 + 19i across c and 5.4 + 19i along c."]}, "run_times": {"this_property": ["r²SCAN single point with independent-particle optics (4 atoms, 968 k-points, 36 empty bands, k·p interpolation between the k-points): 6.8 min on 4 vCPUs (AMD EPYC)."]}}